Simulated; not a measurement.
{"material": "amorphous SiO₂/largely crystalline HfO₂ with an oxide layer of 50% Ba and 50% In", "family": "dipole layers between amorphous silica and largely crystalline hafnia", "design": {"dopant": "In", "codopant": "Ba", "share": 50}, "added_cations_1e14_per_cm2": {"Ba": 3.63, "In": 3.63}, "method": "Learned potentials made this structure. NEP89 quenched the two films, and PET-MAD relaxed them, and then, with every mass set to 25 u, melted the middle of the stack at 5000 K, held it at 3200 K for 4.5 ps, cooled it to 1400 K in 9 ps and then to 100 K, and relaxed it. r²SCAN at 500 eV (PAW, Γ point, dipole correction) then relaxed it for up to 12 steps, towards 0.12 eV/Å. Atoms tagged 0 stayed where the potentials put them, and those tagged 2 moved as one body. The undoped stacks' and crystalline oxides' values were calculated beforehand in the DFT code, with the same PAW files. A threshold shift is the vacuum step of a blank, which is the same stack with a layer of HfO₂, less this stack's.", "check_against_measurements": "This method missed its check: for six elements, differences between mean shifts were 0.32 V off, where 0.25 was allowed and predicting no change gives 0.44. That supports a large change's direction, and not its size. The other quantities are unchecked. No measured shift was compared for Ba. No measured shift was compared for In.", "limits": "There is no silicon channel, gate metal or fixed charge, and the layer was put at the interface by hand. The potentials have no explicit long-range electrostatics. PET-MAD's energies favour large dipoles more than r²SCAN's do, so it probably exaggerates differences between layers. The slab's free faces can set its gap. The melt's height is fixed by an assumed volume for each oxide, which the added thickness mostly repeats.", "note": "This is one small glass. Its step scatters from glass to glass by 0.6 to 1.2 V, depending on the layer, so only the mean of many is a prediction. A state's shares are as the DFT code divides it among the atoms, and another division would give other shares.", "zero_of_the_shifts": "The blank only adds HfO₂ to HfO₂, which should shift nothing, yet its vacuum step lies 0.26 ± 0.05 V from that of the stack with no layer, for an unknown cause. So the zero of these shifts is unsure by about that much, and those from the blank were mostly more negative than the measured ones.", "threshold_shift_of_all_cells_V": {"mean": -0.942, "standard_error": 0.076, "cells": 127, "mean_from_the_stack_with_no_layer": -0.672}, "r2SCAN": {"vacuum_step_hafnia_less_silica_eV": -1.464, "slab_gap_eV": 3.329, "highest_filled_state_shares": {"O": 0.95, "Si": 0.03, "Hf": 0.0, "In": 0.02, "Ba": 0.01}, "lowest_empty_state_shares": {"O": 0.44, "Si": 0.0, "Hf": 0.53, "In": 0.03, "Ba": 0.01}, "threshold_shift_V": -0.539, "largest_force_left_eV_per_angstrom": 0.079, "dopants": {"Ba": {"effective_coordination_number": 6.08, "oxygen_bond_angstrom": 2.717, "share_of_its_oxygens_on_Si": 0.77, "share_of_its_oxygens_on_Hf": 0.27}, "In": {"effective_coordination_number": 4.46, "oxygen_bond_angstrom": 2.088, "share_of_its_oxygens_on_Si": 0.62, "share_of_its_oxygens_on_Hf": 0.31}}, "Si_O_Si_bridges": 39, "oxygens_on_one_Si": 18, "O_O_bonds": 0}, "structure_from_the_learned_potentials": {"cell_angstrom": [10.5, 10.5, 30.0], "elements": "O O Si O Si Si Si O O O O Si O O O O O O O Si O Si O Si O Si Si O O Si O Si O O O O O Si O O Si O Si Si O O Si O O O O Si Si O O O Si O Si O O O O O O O O Si O Si Si O Hf O O Hf O Hf O O Hf O Hf O O O O O Hf Hf O O Hf O O O O Hf O O Hf O O O O O O O Hf Hf O O O O Hf O Hf O Hf Hf O O Hf Hf Hf O O Hf O O Hf O Hf O O O O Hf O Hf O O O O O In O Ba O In In O In O O O O O Ba Ba Ba O", "tags": "011100011011011010010101011011011011110001000101111110110001100010011101221111111222212112211211212112111122122121222221122211212222211122112121111111111111111111", "positions_angstrom": [[1.367, 3.552, 9.218], [4.794, 6.566, 12.846], [6.735, 5.067, 9.761], [3.087, 5.337, 10.705], [2.68, 0.043, 7.423], [1.785, 3.06, 7.721], [7.221, 2.867, 6.106], [6.576, 9.887, 11.711], [9.895, 7.954, 11.59], [1.906, 1.447, 7.654], [3.621, 9.97, 12.942], [2.605, 8.964, 12.211], [5.672, 4.278, 8.81], [2.063, 0.122, 15.163], [4.777, 0.427, 15.599], [3.459, 10.0, 8.769], [2.809, 4.81, 14.127], [0.466, 3.497, 6.796], [2.461, 7.602, 8.748], [2.268, 5.902, 15.251], [6.526, 1.433, 5.705], [0.43, 10.47, 18.283], [8.234, 2.994, 7.459], [7.634, 10.409, 10.647], [9.153, 5.465, 6.729], [4.474, 5.618, 11.62], [10.042, 2.674, 14.897], [6.089, 9.77, 6.939], [7.349, 1.539, 10.475], [7.653, 2.66, 11.608], [8.081, 5.749, 9.047], [10.442, 9.336, 11.032], [0.525, 4.844, 11.369], [5.876, 3.805, 6.319], [10.181, 1.101, 14.48], [9.21, 10.395, 11.014], [5.688, 6.011, 10.567], [1.855, 4.235, 10.684], [10.291, 7.312, 8.042], [7.688, 7.738, 7.517], [4.943, 3.433, 7.63], [6.735, 2.293, 12.897], [8.811, 6.591, 7.85], [9.366, 3.856, 6.576], [3.839, 0.305, 6.275], [3.599, 8.552, 10.888], [5.399, 0.698, 6.671], [3.443, 2.168, 13.985], [1.31, 6.755, 20.677], [9.212, 5.554, 13.095], [10.457, 10.317, 16.753], [3.316, 1.166, 15.355], [10.025, 4.274, 12.545], [5.242, 8.067, 8.729], [7.179, 4.066, 10.94], [0.698, 6.245, 15.14], [3.756, 8.474, 9.3], [8.5, 3.417, 5.187], [6.584, 8.789, 8.107], [4.583, 4.078, 12.383], [1.288, 9.875, 11.809], [1.533, 9.385, 7.126], [3.312, 3.668, 7.42], [7.314, 9.8, 9.155], [10.359, 8.96, 14.626], [0.505, 9.265, 9.519], [5.182, 1.82, 7.862], [0.454, 10.353, 15.158], [9.187, 3.003, 11.944], [3.209, 3.552, 13.18], [1.046, 8.33, 8.305], [2.362, 3.114, 11.802], [8.502, 9.592, 23.279], [5.004, 0.528, 24.806], [5.088, 5.698, 17.323], [10.299, 2.774, 20.621], [1.875, 9.264, 21.007], [5.138, 5.384, 19.422], [9.339, 6.022, 17.777], [7.101, 9.189, 18.897], [8.46, 5.264, 19.452], [10.249, 5.46, 22.997], [1.498, 4.341, 23.283], [3.252, 0.204, 22.994], [3.25, 5.452, 22.988], [10.061, 9.211, 19.018], [10.252, 0.209, 22.986], [5.926, 8.413, 16.511], [3.161, 7.494, 20.877], [6.752, 6.928, 24.379], [1.5, 0.526, 24.807], [2.318, 5.068, 16.685], [4.286, 7.526, 17.199], [1.497, 2.968, 24.757], [3.688, 3.96, 18.962], [8.726, 6.918, 20.645], [4.997, 2.97, 24.761], [6.691, 8.018, 20.586], [3.25, 2.926, 22.801], [5.656, 3.41, 15.62], [6.473, 2.528, 20.556], [8.499, 5.78, 24.813], [5.069, 6.676, 21.055], [3.596, 6.928, 19.013], [4.761, 9.237, 21.01], [1.893, 1.556, 20.448], [10.25, 8.183, 22.8], [6.751, 8.181, 22.796], [8.36, 0.178, 19.583], [10.252, 6.93, 24.385], [5.001, 5.778, 24.802], [7.42, 0.218, 16.136], [10.252, 2.933, 22.799], [8.691, 4.161, 21.176], [3.252, 6.925, 24.376], [3.251, 8.178, 22.792], [10.252, 1.676, 24.381], [6.753, 0.209, 22.989], [6.752, 1.674, 24.384], [3.137, 3.081, 20.671], [8.348, 1.674, 20.892], [8.502, 0.527, 24.807], [1.501, 9.592, 23.278], [3.251, 1.675, 24.385], [10.359, 8.029, 20.718], [10.104, 1.181, 19.04], [8.5, 8.222, 24.752], [3.281, 10.5, 19.954], [5.0, 8.22, 24.75], [8.503, 2.968, 24.754], [5.0, 4.337, 23.282], [6.752, 5.456, 22.991], [8.501, 4.344, 23.284], [10.1, 3.966, 19.084], [8.412, 9.4, 21.167], [5.023, 4.034, 21.166], [1.503, 8.22, 24.751], [5.002, 9.591, 23.278], [6.717, 1.194, 18.899], [5.902, 10.294, 17.384], [1.503, 5.779, 24.808], [0.346, 3.566, 13.765], [6.746, 2.93, 22.804], [1.414, 4.01, 21.196], [3.065, 2.062, 16.654], [4.065, 3.812, 16.857], [6.787, 6.58, 19.177], [8.729, 8.196, 16.642], [0.215, 2.903, 16.325], [0.304, 4.702, 17.181], [0.128, 7.251, 13.346], [2.123, 7.618, 12.916], [6.857, 1.851, 15.024], [4.285, 9.51, 18.337], [1.972, 10.334, 18.444], [6.774, 4.015, 19.244], [4.585, 1.545, 20.437], [3.278, 7.162, 15.539], [4.569, 1.113, 11.296], [5.549, 8.781, 13.77], [6.719, 4.982, 13.985], [8.491, 3.135, 14.911]]}, "structure_after_r2SCAN": {"cell_angstrom": [10.5, 10.5, 30.0], "elements": "O O Si O Si Si Si O O O O Si O O O O O O O Si O Si O Si O Si Si O O Si O Si O O O O O Si O O Si O Si Si O O Si O O O O Si Si O O O Si O Si O O O O O O O O Si O Si Si O Hf O O Hf O Hf O O Hf O Hf O O O O O Hf Hf O O Hf O O O O Hf O O Hf O O O O O O O Hf Hf O O O O Hf O Hf O Hf Hf O O Hf Hf Hf O O Hf O O Hf O Hf O O O O Hf O Hf O O O O O In O Ba O In In O In O O O O O Ba Ba Ba O", "tags": "011100011011011010010101011011011011110001000101111110110001100010011101221111111222212112211211212112111122122121222221122211212222211122112121111111111111111111", "positions_angstrom": [[1.367, 3.552, 9.218], [4.856, 6.43, 12.866], [6.751, 5.063, 9.748], [3.144, 5.287, 10.685], [2.68, 0.043, 7.423], [1.785, 3.06, 7.721], [7.221, 2.867, 6.106], [6.635, 9.921, 11.691], [9.92, 7.889, 11.56], [1.906, 1.447, 7.654], [3.715, 9.85, 12.953], [2.677, 8.877, 12.218], [5.672, 4.278, 8.81], [2.181, -0.02, 15.033], [4.917, 0.253, 15.48], [3.459, 10.0, 8.769], [2.933, 4.662, 14.051], [0.466, 3.497, 6.796], [2.461, 7.602, 8.748], [2.428, 5.788, 15.153], [6.526, 1.433, 5.705], [0.676, 10.277, 18.122], [8.234, 2.994, 7.459], [7.697, 10.418, 10.619], [9.153, 5.465, 6.729], [4.536, 5.535, 11.602], [10.175, 2.515, 14.795], [6.089, 9.77, 6.939], [7.444, 1.536, 10.387], [7.725, 2.649, 11.528], [8.081, 5.749, 9.047], [10.48, 9.286, 11.046], [0.613, 4.831, 11.4], [5.876, 3.805, 6.319], [10.301, 0.959, 14.322], [9.255, 10.353, 11.04], [5.717, 6.009, 10.553], [1.907, 4.197, 10.672], [10.291, 7.312, 8.042], [7.688, 7.738, 7.517], [4.943, 3.433, 7.63], [6.832, 2.253, 12.816], [8.811, 6.591, 7.85], [9.366, 3.856, 6.576], [3.839, 0.305, 6.275], [3.661, 8.531, 10.881], [5.399, 0.698, 6.671], [3.573, 2.02, 13.857], [1.581, 6.548, 20.496], [9.282, 5.467, 13.118], [10.61, 10.184, 16.621], [3.456, 0.992, 15.224], [10.094, 4.202, 12.529], [5.242, 8.067, 8.729], [7.229, 4.061, 10.907], [0.856, 6.116, 15.06], [3.756, 8.474, 9.3], [8.5, 3.417, 5.187], [6.584, 8.789, 8.107], [4.673, 3.965, 12.28], [1.342, 9.773, 11.83], [1.533, 9.385, 7.126], [3.312, 3.668, 7.42], [7.314, 9.8, 9.155], [10.475, 8.829, 14.505], [0.505, 9.265, 9.519], [5.182, 1.82, 7.862], [0.577, 10.224, 15.022], [9.265, 2.974, 11.856], [3.32, 3.422, 13.089], [1.046, 8.33, 8.305], [2.428, 3.03, 11.73], [8.778, 9.359, 23.101], [5.28, 0.295, 24.628], [5.315, 5.51, 17.124], [10.571, 2.575, 20.441], [2.123, 9.053, 20.845], [5.409, 5.178, 19.236], [9.525, 5.803, 17.589], [7.354, 8.995, 18.732], [8.706, 5.057, 19.28], [10.525, 5.227, 22.819], [1.774, 4.108, 23.105], [3.528, -0.029, 22.816], [3.526, 5.218, 22.81], [10.322, 9.007, 18.846], [10.528, -0.024, 22.808], [6.164, 8.217, 16.349], [3.438, 7.276, 20.701], [7.028, 6.694, 24.201], [1.776, 0.293, 24.629], [2.508, 4.95, 16.585], [4.52, 7.34, 17.039], [1.773, 2.735, 24.579], [3.949, 3.764, 18.797], [9.0, 6.712, 20.452], [5.273, 2.737, 24.583], [6.961, 7.81, 20.402], [3.526, 2.693, 22.623], [5.808, 3.185, 15.512], [6.741, 2.317, 20.361], [8.775, 5.547, 24.635], [5.336, 6.45, 20.884], [3.869, 6.729, 18.848], [5.022, 9.02, 20.838], [2.17, 1.335, 20.268], [10.526, 7.95, 22.622], [7.027, 7.948, 22.618], [8.623, -0.024, 19.418], [10.528, 6.697, 24.207], [5.277, 5.545, 24.624], [7.591, 0.011, 15.917], [10.528, 2.7, 22.621], [8.952, 3.94, 20.998], [3.528, 6.692, 24.198], [3.527, 7.944, 22.614], [10.528, 1.443, 24.203], [7.029, -0.024, 22.811], [7.028, 1.441, 24.206], [3.414, 2.858, 20.496], [8.599, 1.459, 20.722], [8.778, 0.294, 24.629], [1.777, 9.358, 23.1], [3.527, 1.442, 24.207], [10.637, 7.818, 20.542], [10.383, 0.979, 18.92], [8.776, 7.989, 24.574], [3.528, 10.285, 19.783], [5.276, 7.986, 24.572], [8.779, 2.735, 24.576], [5.276, 4.104, 23.104], [7.028, 5.223, 22.813], [8.777, 4.11, 23.106], [10.368, 3.784, 18.923], [8.682, 9.187, 20.992], [5.294, 3.817, 20.988], [1.779, 7.987, 24.573], [5.278, 9.358, 23.1], [6.981, 0.992, 18.717], [6.133, 10.106, 17.216], [1.779, 5.546, 24.63], [0.454, 3.452, 13.687], [7.022, 2.696, 22.626], [1.693, 3.787, 21.022], [3.187, 1.902, 16.513], [4.21, 3.637, 16.694], [7.042, 6.383, 18.992], [8.939, 7.99, 16.497], [0.392, 2.686, 16.209], [0.499, 4.512, 16.996], [0.23, 7.11, 13.256], [2.211, 7.483, 12.836], [7.032, 1.68, 14.871], [4.535, 9.306, 18.169], [2.218, 10.098, 18.26], [7.038, 3.806, 19.058], [4.851, 1.325, 20.248], [3.442, 7.041, 15.417], [4.616, 1.017, 11.268], [5.73, 8.649, 13.653], [6.795, 4.891, 14.022], [8.636, 2.997, 14.844]]}, "run_times": ["melt and quench of 2 cells with the learned potential PET-MAD, 64 runs (162 atoms): 2,210 to 11,181 s each on 4 vCPUs (AMD EPYC, Intel Xeon).", "r²SCAN relaxation, 127 runs (162 atoms): 112 to 1,257 s each on 16 vCPUs (AMD EPYC, Intel Xeon).", "HSE06 single point, 4 runs (162 atoms): 539 to 985 s each on 16 vCPUs (AMD EPYC, Intel Xeon)."]}